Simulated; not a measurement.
{"formula": "PuO(OH)", "space_group": "P2_1/m", "property": "magnetic ground state among collinear orders", "method": {"name": "r²SCAN", "program": "dft", "known_error": "On compounds of Ce, Yb and the actinides in our tests, it told rightly whether a magnet has a net moment or is an antiferromagnet in 29 of 41, and gave moments to 30 of 43 that have no magnetic order."}, "notes": ["The moments are spins alone, and a site's is that within a sphere whose radius is about 0.4 of its atom's shortest bond.", "The values with spin–orbit coupling rest on a further run, with no atom moved and the spins started along c. All the others leave it out. A small change in an actinide's spin doesn't show that the coupling matters little.", "A partly filled 5f shell has several states in r²SCAN, and a calculation can end in one that is up to 0.1 eV per atom above the lowest, with another gap and another ranking of the magnetic orders.", "The moments on plutonium are the spins alone, without the orbital moment, which opposes the spin and is usually as large or larger. The real moments on plutonium, and their order, may be quite different, or they may vanish. With five 5f electrons plutonium's real moment is about 1 μB at most, and with six it is zero, so a larger spin here doesn't mean a larger real moment.", "The fillings of the 5f orbitals in these states weren't compared, so some of the difference between them may not be a coupling of the spins.", "r²SCAN puts the filled 5f levels of plutonium too high and the empty ones too low, so the real gap may be much wider than r²SCAN's, as it was by 1.5 to 2 eV in our tests of three dioxides.", "With spin–orbit coupling a gap in r²SCAN is usually too narrow, so it needn't be nearer the real one than the gap without."], "caution": "Some of these results are doubtful; see the notes after them.", "structure": {"cell": {"a": 4.361, "b": 3.81, "c": 6.254, "beta": 106.55}, "sites": [["Pu", "2e", 0.1788, 0.25, 0.3064], ["O", "2e", 0.7379, 0.25, 0.4601], ["O", "2e", 0.7457, 0.25, 0.9381], ["H", "2e", 0.5213, 0.25, 0.9296]], "relaxed_in": "r²SCAN", "starting_structure": "a calculated one from the Open Quantum Materials Database"}, "values": {"magnetic_order": "antiferromagnetic", "kind_of_order_is_decided_in_this_method": true, "net_moment_μB_per_formula_unit": 0.0, "site_moments_μB": {"Pu": [4.37, -4.37]}, "with_spin_orbit": {"sizes_of_spin_moments_μB": {"Pu": 4.2}}, "without_it_on_the_same_k_points": {"sizes_of_spin_moments_μB": {"Pu": 4.37}}, "list_of_orders": [{"order": "the ground state's order (spins opposed in all of the Pu–Pu pairs at 3.67 Å, all at 3.69 Å, all at 4.14 Å, none at 4.43 Å, none at 6.20 Å and all at 6.25 Å)", "energy_meV_per_magnetic_atom": -6.4}, {"order": "spins opposed in all of the Pu–Pu pairs at 3.67 Å, all at 3.69 Å, none at 4.14 Å, none at 4.43 Å, all at 6.20 Å and none at 6.25 Å", "energy_meV_per_magnetic_atom": -4.3}, {"order": "spins opposed in none of the Pu–Pu pairs at 3.67 Å, none at 3.69 Å, all at 4.14 Å, none at 4.43 Å, all at 6.20 Å and all at 6.25 Å", "energy_meV_per_magnetic_atom": -0.8}, {"order": "parallel spins", "energy_meV_per_magnetic_atom": 0}]}, "ground_state": {"method": "r²SCAN", "program": "dft", "energy_above_hull_meV_per_atom": 123}, "notes_on_the_results": {"notes": ["By their coarse meshes of k-points, the list's energies can be several meV off.", "Spins are opposed in all of the Pu–Pu pairs at 3.67 Å and in all at 3.75 Å. The spins form alternating (001) layers, 2.3 to 3.7 Å apart.", "This is the lowest state found from 12 collinear starts. The list's distances and energies, per Pu, are from rougher runs with fewer k-points, on the structure relaxed from parallel spins. With the two compared states relaxed and with the full k-points, this state lies 31 meV per Pu below parallel spins. The list leaves out further states, from +0.6 up.", "This order ends lower than in the list, after a relaxation that strains the crystal by up to 2.3% and shifts atoms by up to 0.09 Å."]}}